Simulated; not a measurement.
{"formula": "Tl2TeCl6", "space_group": "Fm-3m", "property": "Seebeck coefficient against doping and temperature", "of": {"carriers": "electrons"}, "method": {"name": "Boltzmann equation at a constant relaxation time, on HSE06's bands with spin–orbit coupling, as our own script fitted them to its levels and r²SCAN's", "program": "The DFT code and BoltzTraP2 26.3.1", "known_error": "In our only tests with gaps over 1 eV in r²SCAN, on three oxides and TiCoSb, whose gaps reach 2.2 eV, it fell short of all 14 measured coefficients, typically by a third."}, "notes": ["BoltzTraP2 interpolated the bands from 72 k-points that symmetry leaves distinct, and misses further points near the edges by about 1 meV.", "Each mass is that of one parabolic band with as many electrons and the same conductivity or Seebeck coefficient.", "While one sign of carrier conducts, the coefficient depends on how the relaxation time changes with energy, and not on its length. The second set of values has scattering in proportion to the density of states, which in doped crystals missed measurements by more, nearly always falling short, and sometimes had the wrong sign.", "The highest power factor is sought among the dopings of 10¹⁷ to 10²¹ per cm³ that give the coefficient the carriers' own sign, and leave the Fermi level within 0.5 eV of the gap.", "Doping only moves the Fermi level in the static crystal's bands, which is crude at 10²¹ per cm³. Phonon drag and polarons are left out, and whether the crystal can be so doped or so heated isn't calculated.", "The remaining notes are on the crystal's structure and ground state.", "Without spin–orbit coupling, the gap in r²SCAN+rVV10 of a halide of Tl or Pb is typically about 10% too narrow."], "structure": {"cell": {"a": 10.003}, "sites": [["Tl", "8c", 0.25, 0.25, 0.25], ["Te", "4a", 0, 0, 0], ["Cl", "24e", 0.2537, 0, 0]], "relaxed_in": "r²SCAN+rVV10", "starting_structure": "a measured one from the Crystallography Open Database"}, "values": {"net_doping_per_cm3": [1e+18, 1e+19, 1e+20, 1e+21], "seebeck_coefficient_microvolt_per_K": {"300 K": [-552, -355, -171, -54], "600 K": [-648, -450, -257, -91], "900 K": [-696, -498, -301, -115]}, "seebeck_coefficient_with_scattering_by_density_of_states_microvolt_per_K": {"300 K": [-491, -296, -117, 1], "600 K": [-580, -382, -190, -37], "900 K": [-635, -437, -241, -69]}, "conductivity_over_relaxation_time_1e18_per_ohm_m_s": {"300 K": [0.046, 0.46, 4.4, 31], "600 K": [0.037, 0.37, 3.6, 26], "900 K": [0.029, 0.29, 2.8, 22]}, "fermi_level_above_the_conduction_band_bottom_eV": {"300 K": [-0.1, -0.04, 0.03, 0.18], "600 K": [-0.26, -0.15, -0.02, 0.16], "900 K": [-0.46, -0.28, -0.09, 0.13]}, "conductivity_mass_in_electron_masses": {"300 K": [0.61, 0.61, 0.64, 0.92], "600 K": [0.76, 0.76, 0.79, 1.1], "900 K": [0.97, 0.97, 1.0, 1.3]}, "seebeck_mass_in_electron_masses": {"300 K": [1.6, 1.6, 1.6, 1.8], "600 K": [1.7, 1.7, 1.7, 1.6], "900 K": [1.6, 1.6, 1.6, 1.4]}, "highest_power_factor_over_relaxation_time_1e10_W_per_m_K2_s": {"300 K": 14, "600 K": 30, "900 K": 36}, "doping_at_that_power_factor_per_cm3": {"300 K": 2e+20, "600 K": 3e+20, "900 K": 4e+20}, "seebeck_coefficient_at_that_power_factor_microvolt_per_K": {"300 K": -135, "600 K": -163, "900 K": -182}, "gap_of_these_bands_eV": 2.99}, "ground_state": {"method": "r²SCAN+rVV10", "program": "dft", "energy_above_hull_meV_per_atom": 0, "magnetic_order": "none"}, "notes_on_the_results": {"notes": ["The bands are r²SCAN's, corrected by a fit to HSE06's own levels at 49 k-points. Near the edges the fit misses a point that is left out of it by about 1 meV, on average.", "The bands have a gap of 2.99 eV, against a gap of 2.51 eV in r²SCAN with spin–orbit coupling.", "Within 0.3 eV of their bottom, the conduction bands have minima at L (4 valleys) and at Γ (one valley, 0.14 eV higher). Valleys with a barrier of under 15 meV between them count as one."]}, "run_times": {"this_property": ["r²SCAN single point, 2 runs (9 atoms): 6 s (4×4×4 k-mesh) and 6 s (6×6×6 k-mesh) on 4 vCPUs (AMD EPYC).", "r²SCAN single point with band energies, 2 runs (9 atoms, 4×4×4 k-mesh): 6 s (bands at 6 k-points) and 8 s (bands at 20 k-points) on 4 vCPUs (AMD EPYC).", "r²SCAN+SOC single point with band energies, 2 runs (9 atoms, 4×4×4 k-mesh): 9 s (bands at 16 k-points) and 23 s (bands at 88 k-points) on 16 vCPUs (AMD EPYC).", "r²SCAN+SOC single point with band energies, 2 runs (9 atoms, 4×4×4 k-mesh): 11 s (bands at 3 k-points) and 17 s (bands at 8 k-points) on 4 vCPUs (AMD EPYC).", "Gaussian-process model of a hybrid's correction to the bands, 3 runs: 1 to 2 s each on 4 vCPUs (AMD EPYC), summing to 4 s.", "HSE06+SOC single point with band energies, 2 runs (9 atoms, 16 k-points, light settings): 78 s (bands at 26 k-points) and 78 s (bands at 20 k-points) on 16 vCPUs (AMD EPYC).", "BoltzTraP2, band interpolation and Boltzmann transport (9 atoms, 4 bands, 72 irreducible k-points): 6 s on 4 vCPUs (AMD EPYC).", "BoltzTraP2, band interpolation and search for valleys (9 atoms, 4 bands, 72 irreducible k-points): 3 s on 4 vCPUs (AMD EPYC).", "Together these used 55 vCPU-minutes."]}}